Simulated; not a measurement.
{"formula": "Ba2InBi2", "space_group": "P4/mbm", "property": "plasma frequency and Fermi velocity", "method": {"name": "r²SCAN+rVV10", "program": "The DFT code and BoltzTraP2 26.3.1", "known_error": "In our tests on 28 metals, its plasma frequencies missed the measured ones by 13% in the median and were mostly too high, most of all in the magnets Fe and FeSn, at 1.7 and 2.6 times the measured."}, "notes": ["BoltzTraP2 interpolated the bands from 74 irreducible k-points. The sums over the Fermi surface are at 300 K, without spin–orbit coupling. The plasma frequency is Drude's, unscreened. All electrons are taken to have one mean free path λ, which isn't calculated. Correlations that make electrons heavier are left out."], "caution": "The crystal's structure or ground state is in some doubt; see the notes after the results.", "values": {"plasma_frequency_eV": 2.49, "rms_fermi_velocity_1e5_m_per_s": 4.76, "resistivity_times_mean_free_path_1e-16_ohm_m2": 41.4, "lowest_plasma_frequency_eV": 1.91, "highest_plasma_frequency_eV": 3.36, "resistivity_times_mean_free_path_along_best_axis_1e-16_ohm_m2": 24.5, "resistivity_times_mean_free_path_along_worst_axis_1e-16_ohm_m2": 63.0}, "structure": {"cell": {"a": 8.699, "c": 5.052}, "sites": [["Ba", "4g", 0.1769, 0.6769, 0], ["In", "2b", 0, 0, 0.5], ["Bi", "4h", 0.3766, 0.8766, 0.5]], "relaxed_in": "r²SCAN+rVV10", "starting_structure": "a calculated one from the Alexandria database"}, "ground_state": {"method": "r²SCAN+rVV10", "program": "dft", "energy_above_hull_meV_per_atom": 95, "magnetic_order": "none"}, "notes_on_the_results": {"notes": ["The plasma frequency is 1.91 eV in the ab plane and 3.36 along c, with a root mean square of 2.49. On their own k-mesh, these sums have 0.40 states per eV and atom at the Fermi level.", "The resistivity times λ is 63.0 × 10⁻¹⁶ Ω m² in the ab plane and 24.5 along c, with a harmonic mean of 41.4.", "The remaining notes are on the crystal's structure and ground state.", "Another structure of this formula, one from Alexandria in space group Cmc2_1, lies 25 meV per atom below the crystal."]}, "run_times": {"this_property": ["r²SCAN+rVV10 single point with band energies, 3 runs (10 atoms, 128 k-points): from 11 s (bands at 33 k-points) to 33 s (bands at 320 k-points) on 16 vCPUs (Intel Xeon), summing to 60 s.", "BoltzTraP2, band interpolation and Boltzmann transport, 2 runs (10 atoms, 5 bands): 3 s (33 irreducible k-points) and 5 s (74 irreducible k-points) on 4 vCPUs (AMD EPYC).", "Together these used 17 vCPU-minutes."]}}